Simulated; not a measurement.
{"formula": "Zn2(PO4)(OH)", "space_group": "Pnnm", "property": "Pockels effect", "method": {"name": "the symmetry of the structure as r²SCAN relaxed it, within 0.03 Å", "program": "dft", "known_error": "It is exact for that structure, but the relaxation can lose a weak distortion, and can't find one that the starting structure's symmetry forbids."}, "notes": ["The remaining notes are on the crystal's structure and ground state.", "A measured crystal that otherwise matches it is reported with a distortion to a lower symmetry, which the calculated one lacks.", "A real form can lie above another if it is made at high pressure or temperature. DFT can also misrank two forms, as r²SCAN puts rutile above anatase, and hcp Co above bcc.", "The gap in r²SCAN is typically 20 to 30% too narrow, by our tests."], "caution": "The crystal's structure or ground state is in some doubt; see the notes after the results.", "values": {"largest_r_pm_per_V": 0.0, "largest_n3r_pm_per_V": 0.0, "largest_n3r_over_the_permittivity_along_the_field_pm_per_V": 0.0}, "structure": {"cell": {"a": 8.059, "b": 8.303, "c": 5.962}, "sites": [["Zn", "4e", 0, 0, 0.2473], ["Zn", "4g", 0.1368, 0.3641, 0], ["H", "4g", 0.2259, 0.0812, 0], ["P", "4g", 0.2498, 0.7408, 0], ["O", "4g", 0.113, 0.6098, 0], ["O", "4g", 0.1149, 0.125, 0], ["O", "4g", 0.4178, 0.6491, 0], ["O", "8h", 0.232, 0.849, 0.2092]], "relaxed_in": "r²SCAN", "starting_structure": "a measured one from the Crystallography Open Database"}, "ground_state": {"method": "r²SCAN", "program": "dft", "energy_above_hull_meV_per_atom": 7, "magnetic_order": "none"}, "notes_on_the_results": {"notes": ["It is zero, since the crystal has an inversion centre.", "The remaining notes are on the crystal's structure and ground state.", "The crystal's relaxation began in space group P2_12_12 with 36 atoms in the primitive cell, and ended within 0.03 Å of the higher symmetry of space group Pnnm.", "The crystal lies 7 meV per atom above another structure of this formula, a measured one (COD 9009553) in space group P-1."]}}